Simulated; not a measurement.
{"formula": "K2NaVI6", "space_group": "R-3", "property": "band gap", "method": {"name": "HSE06, without phonons or spin–orbit coupling, but for the values that name the coupling", "program": "dft", "known_error": "In our tests on 44 magnetic insulators of 3d metals, HSE06 missed the measured gap, mostly an edge of absorption, by 0.7 eV on average, and was usually too wide."}, "notes": ["HSE06 can hold up moments and open a false gap in a compound that is really a metal, as many with one d electron or a mixed valence are.", "That is with the moments along c, and is only an estimate, since a magnet's band edges may be other states in the two methods.", "The remaining notes are on the crystal's structure and ground state.", "r²SCAN+U+rVV10 can choose the wrong magnetic order, or give one to a crystal that really has none."], "caution": "The crystal's structure or ground state is in some doubt; see the notes after the results.", "values": {"band_gap_eV": 1.79, "gap_type": "direct", "valence_top_at": "Γ", "conduction_bottom_at": "Γ", "least_direct_gap_eV": 1.79, "band_gap_with_spin_orbit_eV": 1.58, "sizes_of_the_largest_moments_within_atomic_spheres_μB": {"V": 1.98}}, "structure": {"cell": {"a": 8.306, "c": 19.033}, "sites": [["K", "6c", 0, 0, 0.2597], ["Na", "3a", 0, 0, 0], ["V", "3b", 0, 0, 0.5], ["I", "18f", 0.0283, 0.4301, 0.2492]], "relaxed_in": "r²SCAN+U+rVV10 (U = 1 eV on V)", "starting_structure": "a calculated one from the Alexandria database"}, "ground_state": {"method": "r²SCAN+U+rVV10", "program": "dft", "energy_above_hull_meV_per_atom": 49, "band_gap_eV": 0.96, "band_gap_with_spin_orbit_eV": 0.74, "magnetic_order": "ferromagnetic", "kind_of_order_is_decided_in_this_method": false}, "notes_on_the_results": {"notes": ["Both edges belong to the majority spin.", "The gap with spin–orbit coupling is HSE06's, less the 0.21 eV that the coupling takes from the gap in r²SCAN+U+rVV10 on this structure.", "The remaining notes are on the crystal's structure and ground state.", "The magnetic order is undecided, since the lowest states are too close to rank with confidence. The spins lie 8.0 Å or more apart and hardly couple, so they would be paramagnetic at all but the lowest temperatures.", "The gap depends on the order: in r²SCAN+U+rVV10 and on the same k-points, another state, with opposed spins and no net moment, has a gap that is 0.07 eV wider."]}, "run_times": {"this_property": ["HSE06 single point with band energies (10 atoms, 3×3×3 k-mesh, bands at 3 k-points, spin-polarised): 55 s on 16 vCPUs (Intel Xeon)."]}}